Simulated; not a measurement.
{"reaction": "[Ca(acac)2]2 → 2 Ca(acac)2", "what": "Splitting the dimer of bis(acetylacetonato)calcium, in the gas", "ligands": {"acac": "acetylacetonato"}, "about": "Each species is calculated as one uncharged molecule in vacuum, in its lowest form found, whatever its form in a real solid, liquid or vapour. Molecules are chosen to fill series, and some have never been made.", "series": ["Splitting the dimer of M(acac)2, in the gas", "Splitting the dimer of CaZ2, in the gas"], "method": {"program": "The DFT code, in Gaussian basis sets, with all electrons and scalar relativity (X2C).", "structures": "Shapes, conformers and spins were searched with the learned potential OrbMol-v2. The lowest few of each spin were then relaxed in PBE0-D3(BJ), which also gave the harmonic vibrations. That used x2c-TZVPPall on C and H, and the energies' basis on other atoms.", "energies": "Single points on those structures, each with a search for lower electronic states, in x2c-TZVPPall (quadruple zeta from K on) with added diffuse functions, and with no counterpoise correction. Open shells are unrestricted, and so is a singlet where that lowers it. Each species has the spin that is lowest in ωB97M-V, which is the main method. ωB97M(2) is a double hybrid.", "thermal_terms": "An ideal gas at 1 bar, of rigid rotors with PBE0-D3(BJ)'s unscaled harmonic vibrations. The entropy of modes under about 100 cm⁻¹ is damped by Grimme's formula. Only one conformer counts, so entropies and free energies of floppy molecules are rough. All the methods share these terms, and the spin–orbit shift.", "charges_and_bond_orders": "Intrinsic charges and spin populations come from the DFT code's own form of intrinsic atomic orbitals, and bond orders are Wiberg–Mayer indices in similar orbitals.", "spin_orbit_coupling": "Only degenerate radicals' first-order lowering is counted, from their PBE0 orbitals, or for a free atom from the DFT code's built-in PBE atom."}, "check_against_measurements": "This reaction counts as unchecked, as the check had too few cases like it. On 20 measured enthalpies of splitting dimers (halides of Li, Na, K, Al, Ga, In, Sn and Fe, and Al2Me6), ωB97M-V is off by a mean of 5 kJ/mol (3.1%), and passes the marks that were set beforehand.", "check_of_the_search": "Of 139 random reactions that were searched again, with 2.5 times the effort and other random starts, 0 of 263 species and 2 of 32 saddles came out over 4 kJ/mol lower. The largest fall in a barrier was 41 kJ/mol (13%). The reaction enthalpies moved by a mean of 0.1 kJ/mol (0.04%). That leaves out 1 whose repeat hadn't ended.", "products_less_reactants": {"enthalpy_at_298_K_kJ_per_mol": {"ωB97M-V": 171.7, "PBE0-D3(BJ)": 163.7, "r²SCAN-D4": 166.8, "ωB97M(2)": 177.2}, "agreement": "The 4 values agree on its sign. They span 13 kJ/mol, or 8% of ωB97M-V's.", "its_parts_kJ_per_mol": {"ωB97M-V electronic energy": 177.7, "spin–orbit shift": 0.0, "PBE0-D3(BJ) zero-point energy": -4.4, "heating to 298 K": -1.6}, "PBE0-D3(BJ)_entropy_at_298_K_J_per_mol_K": 186, "ωB97M-V_Gibbs_energy_at_1_bar_kJ_per_mol": {"298 K": 116, "500 K": 77, "700 K": 37}, "D3(BJ)_dispersion's_part_of_PBE0's_value_kJ_per_mol": 38.9}, "ceilings_on_the_rate": {"method": "A rough ceiling, as no path was searched: the equilibrium constant, times the rate at which the two products would rejoin if every collision of hard spheres 5 Å across did so, and at most kT/h. A barrier to rejoining, a change of spin or the need to line up makes the real rate lower, perhaps by powers of ten. It's the forward rate alone, in the high-pressure limit, so a small molecule at a reactor's pressure can be far slower, and a surface far faster. The rates aren't checked against measurements, and an error of 10 kJ/mol changes one 8-fold at 300 °C. The methods share their entropies, whose error can be tenfold too, and isn't in the spread.", "200 °C": {"log10_of_the_rate_per_s": {"ωB97M-V": 0.2, "PBE0-D3(BJ)": 1.1, "r²SCAN-D4": 0.7, "ωB97M(2)": -0.4}, "spread_across_methods_in_powers_of_ten": 1.5, "in_ωB97M-V": {"set_by": "the products' parting", "ΔH_kJ_per_mol": 169, "log10_of_the_prefactor_of_exp(−ΔH/RT)_per_s": 18.9}}, "300 °C": {"log10_of_the_rate_per_s": {"ωB97M-V": 3.5, "PBE0-D3(BJ)": 4.3, "r²SCAN-D4": 4.0, "ωB97M(2)": 3.0}, "spread_across_methods_in_powers_of_ten": 1.2, "in_ωB97M-V": {"set_by": "the products' parting", "ΔH_kJ_per_mol": 167, "log10_of_the_prefactor_of_exp(−ΔH/RT)_per_s": 18.8}}, "400 °C": {"log10_of_the_rate_per_s": {"ωB97M-V": 5.9, "PBE0-D3(BJ)": 6.5, "r²SCAN-D4": 6.2, "ωB97M(2)": 5.4}, "spread_across_methods_in_powers_of_ten": 1.0, "in_ωB97M-V": {"set_by": "the products' parting", "ΔH_kJ_per_mol": 166, "log10_of_the_prefactor_of_exp(−ΔH/RT)_per_s": 18.7}}}, "species": [{"species": "[Ca(acac)2]2", "name": "bis(acetylacetonato)calcium dimer", "formula": "C20H28Ca2O8", "spin": "singlet", "starts_relaxed": {"by the learned potential": 96, "by DFT, until clearly higher": 2}, "in_PBE0-D3(BJ)": {"bonds_to_the_centre": [{"ligand": "acac", "count": 2, "binds": "bridging", "distances_Å": {"Ca–O": [2.259, 2.32, 2.435]}, "sum_of_those_bonds'_orders": 0.36, "ligand's_intrinsic_charge_e": -0.88}, {"ligand": "acac", "count": 1, "binds": "bridging", "distances_Å": {"Ca–O": [2.273, 2.273, 2.42]}, "sum_of_those_bonds'_orders": 0.38, "ligand's_intrinsic_charge_e": -0.88}, {"ligand": "acac", "count": 1, "binds": "by 2 of its 2 possible donor atoms", "distances_Å": {"Ca–O": [2.248, 2.249]}, "sum_of_those_bonds'_orders": 0.31, "ligand's_intrinsic_charge_e": -0.89}], "angles_degrees": {"O–Ca–O": [76, 78, 79, 101, 102, 113, 167]}, "distance_between_the_centres_Å": 3.345, "bond_order_between_the_centres": 0.0, "centre's_charge_e": {"intrinsic": 1.77, "Bader": 1.66}, "dipole_moment_D": 3.06, "highest_filled_level_eV": -6.25, "orbital_gap_eV": 5.13, "zero_point_energy_kJ_per_mol": 1182.7, "entropy_at_298_K_J_per_mol_K": 952, "strongest_harmonic_infrared_bands_[cm⁻¹,km/mol]": [[1447, 452], [1465, 462], [1582, 2441], [1663, 515], [1674, 1781]], "atoms_Å": "Ca 0.000 0.000 0.000; C -4.484 0.174 -4.997; C -3.438 0.184 -3.915; O -2.246 0.163 -4.285; C -3.871 0.219 -2.570; C -3.045 0.246 -1.454; C -3.671 0.326 -0.091; O -1.770 0.224 -1.484; H -4.328 1.039 -5.645; H -4.345 -0.716 -5.613; H -5.501 0.191 -4.608; H -4.937 0.238 -2.392; H -4.754 0.227 -0.122; H -3.424 1.292 0.357; H -3.248 -0.446 0.556; C 1.544 -3.698 -5.337; C 1.175 -2.814 -4.176; O 0.626 -1.727 -4.445; C 1.470 -3.272 -2.868; C 1.192 -2.584 -1.700; C 1.561 -3.194 -0.378; O 0.631 -1.437 -1.644; H 2.200 -3.141 -6.008; H 2.034 -4.621 -5.031; H 0.639 -3.935 -5.899; H 1.949 -4.236 -2.774; H 2.241 -2.523 0.155; H 2.035 -4.168 -0.482; H 0.664 -3.299 0.237; Ca -0.197 0.079 -3.338; C -1.566 -2.094 3.752; C -0.607 -1.306 2.904; O -0.998 -1.015 1.741; C 0.636 -0.953 3.450; C 1.629 -0.209 2.794; C 2.902 0.099 3.533; O 1.545 0.235 1.617; H -1.169 -2.326 4.738; H -1.820 -3.021 3.234; H -2.493 -1.526 3.860; H 0.842 -1.270 4.463; H 3.747 -0.289 2.961; H 2.922 -0.318 4.538; H 3.026 1.183 3.588; C 2.238 3.441 -5.314; C 1.665 2.670 -4.156; O 0.929 1.700 -4.435; C 1.993 3.090 -2.847; C 1.546 2.501 -1.672; C 1.960 3.101 -0.359; O 0.785 1.480 -1.606; H 2.825 2.760 -5.934; H 1.417 3.808 -5.934; H 2.861 4.278 -5.003; H 2.639 3.951 -2.751; H 2.694 3.896 -0.474; H 2.361 2.321 0.294; H 1.077 3.513 0.138"}}, {"species": "Ca(acac)2", "name": "bis(acetylacetonato)calcium", "formula": "C10H14CaO4", "spin": "singlet", "starts_relaxed": {"by the learned potential": 32, "by DFT, until clearly higher": 2}, "in_PBE0-D3(BJ)": {"bonds_to_the_centre": [{"ligand": "acac", "count": 2, "binds": "by 2 of its 2 possible donor atoms", "distances_Å": {"Ca–O": [2.22, 2.22]}, "sum_of_those_bonds'_orders": 0.33, "ligand's_intrinsic_charge_e": -0.91}], "angles_degrees": {"O–Ca–O": [80, 126]}, "centre's_charge_e": {"intrinsic": 1.81, "Bader": 1.67}, "dipole_moment_D": 0.0, "highest_filled_level_eV": -6.45, "orbital_gap_eV": 5.26, "zero_point_energy_kJ_per_mol": 589.2, "entropy_at_298_K_J_per_mol_K": 569, "strongest_harmonic_infrared_bands_[cm⁻¹,km/mol]": [[443, 241], [1450, 541], [1513, 670], [1566, 815], [1650, 1375]], "atoms_Å": "Ca 0.000 0.000 0.000; C -2.533 2.264 3.012; C -1.929 1.076 2.319; O -1.151 1.328 1.357; C -2.262 -0.208 2.778; C -1.790 -1.417 2.246; C -2.256 -2.704 2.866; O -0.992 -1.525 1.273; H -3.089 2.855 2.282; H -1.729 2.900 3.390; H -3.192 1.988 3.833; H -2.943 -0.270 3.614; H -1.386 -3.268 3.209; H -2.939 -2.551 3.699; H -2.746 -3.310 2.101; C 4.321 0.284 -1.365; C 2.826 0.203 -1.493; O 2.178 0.135 -0.411; C 2.262 0.210 -2.777; C 0.892 0.142 -3.073; C 0.467 0.161 -4.514; O -0.035 0.064 -2.219; H 4.579 1.161 -0.768; H 4.678 -0.591 -0.817; H 4.827 0.339 -2.327; H 2.943 0.272 -3.614; H -0.203 1.009 -4.674; H 1.306 0.227 -5.203; H -0.108 -0.742 -4.726"}}], "notes_on_the_results": {"remarks": ["The dimer is bridged by 3 acac."]}, "run_times": ["search over shapes, conformers and spins, with the learned potential OrbMol-v2, 2 runs (29 to 58 atoms): 168 to 2,437 s each on 4 vCPUs (AMD EPYC).", "PBE0-D3(BJ) relaxations and vibrations, in the DFT code (58 atoms): 1,089 s on 32 vCPUs (AMD EPYC).", "single points in four functionals, with PBE0's charges and bond orders, in the DFT code (58 atoms): 549 s on 32 vCPUs (AMD EPYC).", "PBE0-D3(BJ) relaxations and vibrations, in the DFT code (29 atoms): 300 s on 16 vCPUs (AMD EPYC).", "single points in four functionals, with PBE0's charges and bond orders, in the DFT code (29 atoms): 166 s on 16 vCPUs (AMD EPYC)."]}